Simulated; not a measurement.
{"formula": "LaRhZnSi2", "space_group": "I-4m2", "property": "orbital make-up of the electronic states", "method": {"name": "r²SCAN, with Löwdin's projections of the states", "program": "our DFT code", "known_error": "In our tests on 61 crystals, our DFT code and VASP agreed within 0.05 eV on a centre and 1 point on a share nine times in ten, but another choice of orbitals often changes a share by 10 to 60% of itself, and typically moves a centre by 0.1 eV, or by 0.3 for an early metal's d and 0.7 for a metal's p."}, "notes": ["Our DFT code projects the states on free atoms' orbitals, made orthogonal by Löwdin's method, and our own script averages over energy, so counts and shares are approximate.", "A shell's centre is the mean energy of the middle 80% of its filled states, over all its element's atoms, and its marks are the means around their 10% and 90% points. Its count includes its share of the bonds, so a formally empty shell has one too.", "In our tests against measurement (in arXiv:1505.05245 and arXiv:2007.11150), r²SCAN put the d states of Zn and Cd 1.6 to 3.2 eV too high.", "Energies are from the Fermi level, and states are counted down to −12 eV, or −17 for La 5d, Zn 3d and Si 3p. A shell may have gaps between its marks, so its centre is a mean and needn't be a level. Weight in a distant band can pull a mark far out, and the centre too.", "Densities of states are of both spins, and are converged to about 5%, except beside narrow peaks and in dips. Those at the Fermi level are averaged over about 0.1 eV, so beside a steep edge they take in its tail.", "The rest of the states lies in shells that aren't named, such as most elements' outer s, or in no orbital, as between the atoms. Most metals' empty p shells aren't projected on, so their neighbours' counts and shares take in part of that weight.", "The d shell of La is wide enough to take in part of the neighbours' states, so its weight in the filled states and at the Fermi level can be too high.", "The f shell of La is empty in the free atom, so its count is mixed in from other states, and its weight in the filled states and at the Fermi level depends much on the projection."], "values": {"filled_shells": {"La 5d": {"electrons_per_atom": 2.4, "centre_eV": -2.67, "lower_mark_eV": -8.2, "upper_mark_eV": -0.3}, "La 4f": {"electrons_per_atom": 0.2, "centre_eV": -1.95, "lower_mark_eV": -5.7, "upper_mark_eV": -0.2}, "Rh 4d": {"electrons_per_atom": 8.5, "centre_eV": -2.55, "lower_mark_eV": -4.4, "upper_mark_eV": -0.7}, "Zn 3d": {"electrons_per_atom": 9.9, "centre_eV": -7.67, "lower_mark_eV": -8.1, "upper_mark_eV": -7.2}, "Si 3p": {"electrons_per_atom": 3.1, "centre_eV": -3.31, "lower_mark_eV": -7.4, "upper_mark_eV": -0.7}}, "states_at_the_fermi_level_per_eV_per_atom": 0.44, "mean_states_per_eV_per_atom_in_ranges_from_the_fermi_level": {"−1.5 to 0 eV": 0.67, "−0.3 to 0 eV": 0.56, "0 to 0.3 eV": 0.37, "0 to 1.5 eV": 0.28}, "shares_at_the_fermi_level_percent": {"Rh 4d": 28, "Si 3p": 28, "La 5d": 27, "La 4f": 4, "Zn 3d": 1, "the rest": 12}, "states_at_the_fermi_level_per_eV_per_atom_of_its_element": {"La 5d": 0.59, "La 4f": 0.08, "Rh 4d": 0.62, "Zn 3d": 0.021, "Si 3p": 0.31}}, "structure": {"cell": {"a": 4.159, "c": 10.31}, "sites": [["La", "2a", 0, 0, 0], ["Rh", "2c", 0, 0.5, 0.25], ["Zn", "2d", 0, 0.5, 0.75], ["Si", "4e", 0, 0, 0.3797]], "relaxed_in": "r²SCAN", "starting_structure": "a calculated one, made by putting other elements into a structure from the Materials Project or the Crystallography Open Database and relaxing it with the learned potential PET-OMat"}, "ground_state": {"method": "r²SCAN", "program": "our DFT code", "energy_above_hull_meV_per_atom": 34, "magnetic_order": "none"}, "notes_on_the_results": {"notes": ["Within 1.5 eV of the Fermi level the density of states, per eV and atom and averaged over about 0.1 eV, is highest (0.95) at −0.95 eV. It stays above half of that from −1.73 to −0.08 eV, which reaches beyond those 1.5 eV. Within 1.5 eV of the Fermi level it is lowest (0.19) at +0.90 eV."]}, "run_times": {"this_property": ["Our DFT code, r²SCAN single point with density of states (5 atoms, 9×9×9 k-mesh, 17×17×17 k-mesh for the density of states): 53 s on 4 vCPUs (AMD EPYC)."]}}